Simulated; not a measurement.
{"formula": "Gd2AuAl6Si4", "space_group": "R-3m", "property": "Mössbauer parameters", "of": {"nucleus": "197Au"}, "method": {"name": "r²SCAN", "program": "dft", "known_error": "Those of linear gold(I) were 11 to 38% too small, and those of square-planar gold(III) up to 1.9 mm/s off, most of all where the measured one is near zero. These runs use the DFT code's usual PAW data, as the ground state did."}, "notes": ["The hyperfine field rests on the calculated magnetic order, leaves out its orbital and dipolar parts, which can be as large, and isn't given as a value. It has hardly been tested at this nucleus, and may be several times off.", "Spin–orbit coupling is left out, which can move the gradients at and beside Gd and Au. In our tests it moved some heavy elements' by next to nothing, and Bi's in Bi₂Se₃ by over half.", "The gradients are those of the magnetic state, whose order, uneven filling of the orbitals or slight distortion can give a site a gradient or an asymmetry that the structure's symmetry forbids.", "The line was fitted to shifts from −1.47 to +2.45 mm/s, so one outside that range may be further off.", "The remaining notes are on the crystal's structure and ground state.", "r²SCAN can choose the wrong magnetic order in a metal."], "caution": "The crystal's structure or ground state is in some doubt; see the notes after the results.", "values": {"sites": {"Au": {"isomer_shift_mm_per_s": null, "quadrupole_splitting_mm_per_s": 0.82, "Vzz_1e21_V_per_m2": 7.75, "asymmetry": 0, "Vzz_axis": "along c (towards a neighbouring Al)", "contact_hyperfine_field_T": null}}}, "structure": {"cell": {"a": 4.185, "c": 50.895}, "sites": [["Gd", "6c", 0, 0, 0.4341], ["Au", "3a", 0, 0, 0], ["Al", "6c", 0, 0, 0.051], ["Al", "6c", 0, 0, 0.1851], ["Al", "6c", 0, 0, 0.3172], ["Si", "6c", 0, 0, 0.1354], ["Si", "6c", 0, 0, 0.2668]], "relaxed_in": "r²SCAN", "starting_structure": "a measured one from the Crystallography Open Database"}, "ground_state": {"method": "r²SCAN", "program": "dft", "energy_above_hull_meV_per_atom": 0, "magnetic_order": "ferromagnetic", "kind_of_order_is_decided_in_this_method": false}, "notes_on_the_results": {"notes": ["The parameters are for atoms at rest. Velocities are for the γ ray of 77.3 keV. The splitting has the sign of eQVzz, for the ground level's tabulated quadrupole moment Q of +547 mb (Stone, IAEA, INDC(NDS)-0833, 2021).", "At Au the isomer shift comes out as +5.76 mm/s.", "At Au, a coarser mesh of k-points changes the quadrupole splitting by 0.07 mm/s.", "At Au the calculation gives a contact hyperfine field of +1.3 T, counted as positive along the crystal's net spin moment.", "By Löwdin's projections in the DFT code, Au's d orbitals hold 9.47 electrons, and dxy + dx²−y² − (dxz + dyz)/2 − dz² is +0.01, with z along the axis of Vzz. These counts move charge from anions to cations, so they compare only between sites with like neighbours, and to about 0.03 electron. A positive imbalance makes Vzz more positive, but uneven p orbitals, which aren't counted, often outweigh it.", "The isomer shift is against a source in Pt, from the density at the nucleus by a straight line that is fitted to the measured shifts of 12 sites. It misses those by nearly a fifth of their range, so the shift isn't given as a value.", "The remaining notes are on the crystal's structure and ground state.", "The magnetic order is undecided, since the lowest states are too close to rank with confidence."]}, "run_times": {"this_property": ["r²SCAN single point with electric field gradients (13 atoms, 675 k-points, spin-polarised): 4.0 min on 4 vCPUs (Intel Xeon).", "r²SCAN single point with electric field gradients on a coarser k-mesh as a check (13 atoms, 361 k-points, spin-polarised): 1.9 min on 4 vCPUs (Intel Xeon).", "r²SCAN single point (13 atoms, 361 k-points, spin-polarised): 27 s on 16 vCPUs (AMD EPYC).", "Together these used 31 vCPU-minutes."]}}